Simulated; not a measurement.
{"formula": "FrMnF4·2H2O", "space_group": "C2/c", "property": "orbital make-up of the electronic states", "method": {"name": "r²SCAN+U (U = 1.7 eV on Mn), with Löwdin's projections of the states", "program": "our DFT code", "known_error": "In our tests on eleven compounds of Cr to Ni, VASP's U, which acts on other orbitals than our DFT code's, gave the d states 1 to 9 points more of the valence edge, in one made the lowest empty state another band's, and moved the d states' centre up by up to 0.4 eV and the anion's p down by up to 0.6 in the five where those were compared, while another choice of orbitals often changes a share by 10 to 60% of itself."}, "notes": ["Our DFT code projects the states on free atoms' orbitals, made orthogonal by Löwdin's method, and our own script averages over energy, so counts and shares are approximate.", "A shell's centre is the mean energy of the middle 80% of its filled states, over all its element's atoms, and its marks are the means around their 10% and 90% points. Its count includes its share of the bonds, so a formally empty shell has one too.", "What a shell has below the lowest energy that is counted, as in the 2s bands of N, O and F, is left out, so its count can be short.", "Energies are from the valence-band top, and states are counted down to −12 eV. A shell may have gaps between its marks, so its centre is a mean and needn't be a level. Weight in a distant band can pull a mark far out, and the centre too.", "The U lowers the filled states of the shell that it acts on and raises the empty ones, so these figures depend on its size.", "The shares of the highest filled and the lowest empty state are means over any states that are degenerate with them. Those within 0.3 eV can differ, since a flatter band nearby can outweigh that state.", "The rest of the states lies in shells that aren't named, such as most elements' outer s, or in no orbital, as between the atoms. Most metals' empty p shells aren't projected on, so their neighbours' counts and shares take in part of that weight.", "The values leave out spin–orbit coupling.", "The remaining notes are on the crystal's structure and ground state.", "Nearly all the compounds of Fr from which the hull is built are copies of like elements' compounds, so a missing competing phase is likelier than usual.", "In our tests on five chlorides and bromides, the gap in r²SCAN with a U was up to 1.5 eV too narrow. We have tested no fluoride, whose gap may be several eV too narrow.", "r²SCAN+U can choose the wrong magnetic order, or give one to a crystal that really has none."], "caution": "The crystal's structure or ground state is in some doubt; see the notes after the results.", "structure": {"cell": {"a": 11.922, "b": 6.756, "c": 9.372, "beta": 122.12}, "sites": [["Fr", "4e", 0, 0.2227, 0.25], ["Mn", "4c", 0.25, 0.25, 0], ["O", "8f", 0.1303, 0.351, 0.733], ["H", "8f", 0.0493, 0.2813, 0.6508], ["H", "8f", 0.1707, 0.4047, 0.6735], ["F", "8f", 0.0948, 0.1683, 0.9836], ["F", "8f", 0.2295, 0.4973, 0.5625]], "relaxed_in": "r²SCAN+U (U = 1.7 eV on Mn)", "starting_structure": "a guess, made by putting other elements into another crystal's structure, with its cell estimated from like compounds, by learned potentials and a fit to DFT's volumes"}, "values": {"filled_shells": {"Mn 3d": {"electrons_per_atom": 4.8, "centre_eV": -3.4, "lower_mark_eV": -5.6, "upper_mark_eV": -0.8}, "O 2p": {"electrons_per_atom": 5.1, "centre_eV": -4.07, "lower_mark_eV": -7.7, "upper_mark_eV": -1.6}, "H 1s": {"electrons_per_atom": 0.3, "centre_eV": -7.35, "lower_mark_eV": -7.9, "upper_mark_eV": -4.8}, "F 2p": {"electrons_per_atom": 5.7, "centre_eV": -3.38, "lower_mark_eV": -5.3, "upper_mark_eV": -2.0}}, "shares_within_0.3_eV_of_the_valence_band_top_percent": {"Mn 3d": 50, "O 2p": 28, "F 2p": 16, "H 1s": 1, "the rest": 5}, "shares_within_0.3_eV_of_the_conduction_band_bottom_percent": {"Mn 3d": 63, "F 2p": 32, "O 2p": 1, "the rest": 4}, "shares_of_the_highest_filled_state_percent": {"Mn 3d": 49, "O 2p": 28, "F 2p": 17, "the rest": 5}, "shares_of_the_lowest_empty_state_percent": {"Mn 3d": 64, "F 2p": 31, "O 2p": 1, "the rest": 4}, "other_spins_edge_below_the_valence_band_top_eV": 1.58, "other_spins_edge_above_the_conduction_band_bottom_eV": 1.97, "top_and_bottom_have_opposite_spins": false}, "ground_state": {"method": "r²SCAN+U", "program": "our DFT code", "energy_above_hull_meV_per_atom": 0, "magnetic_order": "ferromagnetic", "kind_of_order_is_decided_in_this_method": false}, "notes_on_the_results": {"notes": ["The remaining notes are on the crystal's structure and ground state.", "The magnetic order is undecided, since the lowest states are too close to rank with confidence.", "The gap depends on the order: in r²SCAN+U and on the same k-points, another state, with opposed spins and no net moment, has a gap that is 0.07 eV wider.", "The electrons with a U may settle in several states, and this is the lowest that a search found in this cell."]}, "run_times": {"this_property": ["Our DFT code, r²SCAN+U single point with density of states (24 atoms, 5×5×5 k-mesh, 10×10×10 k-mesh for the density of states, spin-polarised): 3.7 min on 16 vCPUs (Intel Xeon)."]}}